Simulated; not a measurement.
{"formula": "Mg2Cd3Se5", "space_group": "I-4m2", "property": "surface energy and band edges", "of": {"face": "(1 0 0)", "termination": "Mg2Cd3Se5, with Mg2Cd3Se5 at 2.14 Å beneath it as cut"}, "method": {"name": "r²SCAN+rVV10 on a slab, with HSE06 for the band edges that are marked so", "program": "dft", "known_error": "In our tests on ten faces, ionisation energies were on average 0.4 eV off in HSE06 and 0.8 in r²SCAN, and up to 1.1 and 1.7 too low (MgO), and seven faces' affinities 0.3 and 0.4 eV off on average, and up to 0.9 and 1.2; the surface energy is untested."}, "notes": ["The cut breaks 4.7 Cd–Se (2.64 Å) and 3.1 Mg–Se (2.57 Å) bonds per nm², for the two new faces together.", "The slab is bare and stoichiometric. A learned potential (PET-OMat) chose its cut and starting positions, from which r²SCAN+rVV10 relaxed it, with its middle held. A reconstruction may have been missed.", "The remaining notes are on the crystal's structure and ground state.", "The gap in r²SCAN+rVV10 is typically 20 to 30% too narrow, by our tests."], "structure": {"cell": {"a": 4.272, "c": 30.034}, "sites": [["Mg", "4e", 0, 0, 0.4008], ["Cd", "2a", 0, 0, 0], ["Cd", "4e", 0, 0, 0.1984], ["Se", "2c", 0, 0.5, 0.25], ["Se", "4f", 0, 0.5, 0.0518], ["Se", "4f", 0, 0.5, 0.6466]], "relaxed_in": "r²SCAN+rVV10", "starting_structure": "a calculated one, made by putting other elements into a structure from the Materials Project or the Crystallography Open Database and relaxing it with the learned potential PET-OMat", "slab": {"atoms": 80, "thickness_A": 17.1, "surface_cell": {"a": 4.27, "b": 30.03, "gamma": 90.0}}}, "values": {"surface_energy_J_per_m2": 0.54, "ionisation_energy_eV": 6.22, "electron_affinity_eV": 4.44, "ionisation_energy_hse06_eV": 6.51, "electron_affinity_hse06_eV": 4.25, "gap_at_face_eV": 1.78, "tensile_surface_stress_averaged_over_directions_N_per_m": 0.2, "outer_atoms_move_out_from_slab_middle_A": {"Cd": -0.52, "Se": 0.18, "Mg": -0.42}}, "ground_state": {"method": "r²SCAN+rVV10", "program": "dft", "energy_above_hull_meV_per_atom": 12, "magnetic_order": "none"}, "run_times": {"this_property": ["The learned potential PET-OMat, first guess at the structure, which DFT may not use (10 atoms): 10 s on 4 vCPUs (AMD EPYC).", "The learned potential PET-OMat, screening and relaxations of candidate slabs, 4 runs (at most 128 atoms): from 25 s (1 face) to 4.8 min (14 faces) on 16 vCPUs (Intel Xeon), summing to 6.7 min.", "r²SCAN+rVV10 relaxation in a fixed cell, 8 runs (cell with vacuum): from 19 s (20 atoms, 9 k-points, 5 steps) to 3.3 min (80 atoms, 4 k-points, 5 steps) on 16 vCPUs (AMD EPYC), summing to 8.9 min.", "r²SCAN+rVV10 single point, 15 runs: from 19 s (20 atoms, 16 k-points, cell with vacuum) to 4.5 min (50 atoms, 52 k-points, cell with vacuum) on 16 vCPUs, summing to 21 min.", "r²SCAN+rVV10 single point, 7 runs: from 10 s (10 atoms, 48 k-points) to 42 s (20 atoms, 16 k-points, cell with vacuum) on 4 vCPUs, summing to 2.7 min.", "r²SCAN+rVV10 single point with band energies, 4 runs (cell with vacuum): from 48 s (40 atoms, 16 k-points, bands at 16 k-points) to 3.6 min (80 atoms, 5 k-points, bands at 15 k-points) on 16 vCPUs (AMD EPYC), summing to 8.2 min.", "r²SCAN+rVV10 single point with band energies, 2 runs (10 atoms, bands at 1 k-point): 13 s (25 k-points) and 17 s (49 k-points) on 4 vCPUs (AMD EPYC).", "HSE06 single point (10 atoms, 49 k-points): 24 s on 16 vCPUs (AMD EPYC).", "HSE06 single point (50 atoms, 2 k-points, cell with vacuum): 48 min on 32 vCPUs (AMD EPYC).", "HSE06 single point, 3 runs (cell with vacuum): from 3.6 min (20 atoms, 4 k-points) to 57 min (50 atoms, 3 k-points) on 16 vCPUs (AMD EPYC), summing to 65 min.", "Together these used 55 vCPU-hours.", "These runs were for 6 cuts of its faces together."]}}